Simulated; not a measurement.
{"material": "amorphous Ga₂O₃", "defect": "P in place of O", "method": "These results are calculated by density functional theory, in the hybrid HSE06 unless a key names another functional. The film is modelled by 6 periodic cells, with no surface, which were chosen from 8 for a low energy and a wide gap. First the learned potential PET-MAD-S 1.6 quenched them from the melt at about 50 K/ps, with springs to keep hot anions from pairing. r²SCAN then aged each by keeping whichever of over 100 local disturbances lowered it, and r²SCAN+rVV10 relaxed it to zero stress. Plain r²SCAN then relaxed its atoms once more. Each site is a random O atom of a cell. The film only relaxes about the defect, and isn't melted or annealed with it, so an impurity that was there during growth may be bonded otherwise. Our plane-wave PAW DFT code relaxed each charge at fixed volume and spin, first in r²SCAN (500 eV) from distorted starts and from the neighbouring charges' structures, and then in HSE06 (450 eV) from the best of those, at the k-point (¼, ¼, ¼), with Γ too for the band edges. Spin–orbit coupling and zero-point motion are left out. Charged cells have Kumagai and Oba's correction, and vertical levels that of Gake et al., both in our own code, with the film's dielectric constants from perturbation theory in r²SCAN, at Γ in one to three of its cells.", "known_error": "In our tests, mostly on vacancies, H and main-group guests in oxides and nitrides, a site's thermodynamic level in HSE06 moved by 0.05 eV in VASP at the same structures (root mean square), by 0.2 in a cell four times as large, and by 0.2 with 60% more starts, which moved a mean of six sites by 0.1. Most hardly moved, and a few by 1 eV or more. Those starts moved HSE06's vertical levels by 0.4 eV, and formation energies in both HSE06 and r²SCAN by 0.2, apart from two sites in Si₃N₄. Where we compared them, HSE06's gaps of such cells lay from about 1.5 eV under measured ones (SiO₂ and AlN) to about 1 over (Nb₂O₅), so whether a level near an edge is in a real film's gap isn't settled.", "check_against_measurements": "In HSE06, eleven vertical levels in amorphous oxides were 0.9 eV from measured absorption, photoemission and detrapping energies (root mean square), which misses our bar of 0.6, though an absorption also has the attraction that these leave out. The error in a change was 1.2 eV, against 2.1 for predicting none. HSE06's thermodynamic levels in two silicate glasses failed against redox potentials in melts: under 80% of pairs were in order, and changes were worse than predicting none. A melt compensates each charge and these cells don't, and the errors follow the defect's charge, by about 1 eV for each unit.", "definitions": "A level is the Fermi level at which two relaxed charges are equal in energy, whatever barrier lies between them. A vertical level keeps the atoms of its first charge, and has no attraction between electron and hole. Each method's edges are its own highest filled and lowest empty levels of the same cell with nothing added. They can be tail states, and they and the film's own traps can lie on the miscoordinated atoms that a fast quench leaves. U is the level at which a charge gains an electron less that at which it loses one. It is given only at sites where every carrier is on or beside the defect, so its mean needn't be the difference of the mean levels. A carrier counts as spread if under about half of it lies in a sphere of 15 atoms' volume. So small a cell can't hold a shallow, hydrogen-like state. A state with no unpaired electron is spin-restricted. Each method has its own state of each charge, which is the lowest that it found, except that one with a spread carrier has to be 0.7 eV lower to count, and one with a carrier trapped elsewhere 0.5 eV. Charges that weren't tried can be lower, as the film itself can trap further carriers. A bond is any contact within 0.45 Å of the covalent radii's sum that no third atom bridges at over 80°. Formation energies have the Fermi level at the method's own valence edge, and exchange atoms with black P and O₂ molecules. They leave out what the glass itself gained, where undoing the defect shows a gain. An atom's spin or share is that in its Voronoi cell.", "charges_tried": ["+1", "0", "−1"], "site": "1 of 6", "place_angstrom": [0.92, 5.52, 1.83], "bonds_of_the_O_that_was_there_in_r2scan": "Ga at 1.87, Ga at 1.89, Ga at 1.90 Å", "the_host_cells_atoms_by_number_of_bonds_in_r2scan": {"Ga": {"4": 16, "5": 20, "6": 6}, "O": {"2": 1, "3": 50, "4": 12}}, "structure_before_relaxing_made_from_the_r2scan_host": {"lattice_angstrom": [[11.111, 0.098, 0.059], [0.102, 10.433, 0.263], [0.052, 0.265, 10.515]], "positions_angstrom": {"Ga1": [1.2, 8.9, 10.68], "Ga2": [6.72, 6.31, 1.29], "Ga3": [4.69, 10.46, 4.02], "Ga4": [2.4, 1.36, 5.32], "Ga5": [0.75, 6.71, 3.29], "Ga6": [3.93, 7.1, 3.35], "Ga7": [7.64, 6.76, 4.57], "Ga8": [7.87, 10.58, 6.47], "Ga9": [4.87, 10.24, 7.3], "Ga10": [8.64, 5.41, 9.49], "Ga11": [9.61, 8.95, 4.11], "Ga12": [8.02, 1.93, 9.23], "Ga13": [0.39, 2.63, 6.72], "Ga14": [7.77, 4.08, 3.4], "Ga15": [0.97, 6.97, 7.98], "Ga16": [3.79, 9.96, 0.9], "Ga17": [10.51, 0.43, 1.22], "Ga18": [8.23, 3.24, 6.55], "Ga19": [3.12, 8.26, 6.11], "Ga20": [4.16, 3.68, 3.56], "Ga21": [2.59, 4.76, 1.36], "Ga22": [6.22, 7.37, 7.66], "Ga23": [4.3, 7.14, -0.04], "Ga24": [2.93, 4.66, 9.01], "Ga25": [0.08, 9.61, 6.34], "Ga26": [8.02, 1.29, 3.11], "Ga27": [6.53, 9.09, 2.54], "Ga28": [5.93, 2.19, 5.08], "Ga29": [11.17, 5.56, 0.23], "Ga30": [2.01, 1.66, 2.13], "Ga31": [10.14, 5.52, 5.84], "Ga32": [9.03, 7.78, 7.33], "Ga33": [10.0, 10.26, 9.36], "Ga34": [2.04, 0.91, 8.44], "Ga35": [4.84, 1.81, 9.4], "Ga36": [6.63, 9.51, 9.96], "Ga37": [2.34, 5.07, 5.67], "Ga38": [6.11, 4.3, 9.17], "Ga39": [0.19, 2.93, 9.98], "Ga40": [1.76, 9.59, 3.54], "Ga41": [5.45, 4.99, 6.27], "Ga42": [9.3, 7.79, 1.32], "O43": [0.67, 5.65, 4.84], "O44": [8.42, 4.74, 5.06], "O45": [9.87, 1.63, 9.94], "O46": [1.35, 1.06, 3.73], "O47": [4.57, 8.45, 7.22], "O48": [9.44, 6.3, 0.33], "O49": [6.98, 5.29, 10.53], "O50": [6.32, 3.35, 6.48], "O51": [10.19, 9.11, 7.94], "O52": [9.38, 10.47, 2.79], "O53": [3.31, 0.21, 2.27], "O54": [7.96, 6.62, 8.27], "O55": [5.05, 6.97, 1.65], "O56": [0.92, 10.22, 9.39], "O57": [5.86, 0.36, 5.68], "O58": [6.41, 2.52, 10.02], "O59": [6.35, 0.44, 2.95], "O60": [6.27, 6.57, 5.77], "O61": [1.62, 4.32, 10.32], "O62": [8.36, 1.51, 7.41], "O63": [7.78, 8.47, 3.81], "O64": [10.22, 7.58, 2.89], "O65": [8.16, 10.44, 9.82], "O66": [10.25, 4.5, 9.85], "O67": [0.38, 8.89, 4.62], "O68": [3.64, 5.74, 10.38], "O69": [8.52, 2.85, 2.34], "O70": [4.03, 4.3, 5.38], "O71": [4.33, 3.49, 8.84], "O72": [3.28, 6.74, 5.17], "O73": [3.1, 8.75, 10.64], "O74": [2.18, 5.53, 7.55], "O75": [7.44, 8.9, 7.27], "O76": [5.54, 0.32, 8.58], "O77": [3.28, 0.93, 7.07], "O78": [2.23, 7.81, 2.95], "O79": [1.09, 9.78, 1.73], "O80": [7.93, 3.86, 8.5], "O81": [5.6, 9.77, 0.94], "O82": [10.49, 6.39, 7.51], "O83": [9.42, 10.05, 5.62], "O84": [0.97, 7.19, 9.83], "O85": [3.13, 3.08, 2.04], "O86": [3.21, 1.14, 9.99], "O87": [0.48, 1.89, 1.13], "O88": [9.24, 7.21, 5.5], "O89": [3.11, 9.82, 5.07], "O90": [5.81, 7.92, 9.49], "O91": [5.99, 3.47, 3.66], "O92": [4.11, 1.82, 4.41], "O93": [7.49, 8.07, 1.14], "O94": [7.46, 5.83, 2.9], "O95": [3.5, 5.32, 2.93], "O96": [1.15, 2.55, 8.43], "O97": [0.75, 0.82, 6.42], "O98": [10.28, 9.09, 0.47], "O99": [5.37, 5.64, 8.01], "O100": [1.76, 3.19, 5.65], "O101": [7.83, 1.84, 4.92], "O102": [1.56, 8.43, 7.06], "O103": [5.03, 8.63, 3.61], "O104": [10.06, 3.75, 6.6], "P105": [0.92, 5.52, 1.83]}}, "gap_in_hse06_ev": 3.86, "gap_in_r2scan_ev": 2.68, "levels": [{"charges": "+1/0", "above_valence_edge_in_hse06_ev": 2.94, "below_conduction_edge_in_hse06_ev": 0.93, "above_valence_edge_in_r2scan_ev": 1.98}, {"charges": "0/−1", "above_valence_edge_in_hse06_ev": 2.35, "below_conduction_edge_in_hse06_ev": 1.51, "above_valence_edge_in_r2scan_ev": 1.54}, {"charges": "+1/−1", "above_valence_edge_in_hse06_ev": 2.65, "below_conduction_edge_in_hse06_ev": 1.22, "above_valence_edge_in_r2scan_ev": 1.76}], "vertical_levels": [{"from_charge": "0", "to_charge": "+1", "above_valence_edge_in_hse06_ev": 0.47, "below_conduction_edge_in_hse06_ev": 3.39}, {"from_charge": "0", "to_charge": "−1", "above_valence_edge_in_hse06_ev": 3.49, "below_conduction_edge_in_hse06_ev": 0.38}, {"from_charge": "−1", "to_charge": "0", "above_valence_edge_in_hse06_ev": 1.1, "below_conduction_edge_in_hse06_ev": 2.76}], "u_by_charge_in_hse06_ev": {"0": -0.58}, "states_in_hse06": [{"charge": "+1", "unpaired_electrons": 0, "carriers": "on or beside the defect", "lowest_of_the_charges_tried_at_fermi_levels": "below 2.65 eV", "formation_energy_in_r2scan_ev": 3.41, "correction_included_in_hse06_ev": 0.23, "bonds_of_the_added_P": "O at 1.72, Ga at 2.33, Ga at 2.36 Å", "new_bonds_between_anions": ["O64–P105 at 1.72 Å"], "other_minima": [{"uncorrected_energy_over_this_in_hse06_ev": 0.2, "unpaired_electrons": 0}], "unpaired_electrons_tried_in_either_method": [0, 2], "starts": {"HSE06": 2, "r²SCAN": 16}, "largest_force_ev_per_angstrom": 0.02, "relaxed_positions_of_atoms_that_moved_over_0.15_angstrom": {"Ga5": [1.21, 6.88, 3.96], "Ga21": [2.87, 4.68, 1.29], "Ga29": [11.05, 5.7, 0.38], "Ga37": [2.33, 4.91, 5.9], "Ga42": [9.16, 7.98, 0.98], "O43": [0.72, 5.6, 5.3], "O44": [8.38, 4.62, 5.19], "O48": [9.37, 6.57, -0.08], "O54": [7.87, 6.56, 8.07], "O61": [1.63, 4.47, 10.52], "O64": [9.97, 7.57, 2.59], "O67": [0.43, 8.68, 4.48], "O68": [3.8, 5.72, 10.35], "O72": [2.98, 6.82, 5.01], "O78": [2.36, 7.92, 2.8], "O98": [10.32, 9.22, 0.41], "O100": [1.8, 3.09, 5.76], "P105": [-0.43, 5.91, 2.63]}}, {"charge": "0", "unpaired_electrons": 1, "carriers": "on or beside the defect", "formation_energy_in_r2scan_ev": 5.39, "bonds_of_the_added_P": "Ga at 2.25, Ga at 2.31, Ga at 2.39 Å", "atoms_with_most_spin": [{"atom": "P105", "spin": 0.76}], "unpaired_electrons_tried_in_either_method": [1], "starts": {"HSE06": 1, "r²SCAN": 16}, "largest_force_ev_per_angstrom": 0.04, "relaxed_positions_of_atoms_that_moved_over_0.15_angstrom": {"Ga5": [0.65, 7.04, 3.74], "Ga11": [9.53, 9.11, 4.03], "Ga21": [2.71, 4.66, 1.34], "Ga31": [10.08, 5.5, 5.99], "O43": [0.65, 5.8, 5.18], "O48": [9.37, 6.41, 0.18], "O64": [10.13, 7.71, 2.91], "O82": [10.42, 6.4, 7.66], "O85": [3.3, 3.0, 2.01], "O95": [3.73, 5.3, 2.85], "P105": [0.66, 5.16, 2.27]}}, {"charge": "−1", "unpaired_electrons": 0, "lowest_of_the_charges_tried_at_fermi_levels": "above 2.65 eV", "formation_energy_in_r2scan_ev": 6.93, "correction_included_in_hse06_ev": 0.06, "bonds_of_the_added_P": "Ga at 2.24, Ga at 2.28, Ga at 2.30 Å", "unpaired_electrons_tried_in_either_method": [0], "starts": {"HSE06": 1, "r²SCAN": 9}, "largest_force_ev_per_angstrom": 0.04, "relaxed_positions_of_atoms_that_moved_over_0.15_angstrom": {"Ga5": [0.71, 6.78, 3.45], "Ga29": [11.04, 5.58, 0.35], "O43": [0.7, 5.83, 5.15], "O48": [9.34, 6.4, 0.21], "O61": [1.76, 4.15, 10.25], "O85": [3.31, 3.01, 2.0], "O95": [3.68, 5.31, 2.87], "P105": [0.49, 4.8, 2.34]}}]}